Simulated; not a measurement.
{"formula": "Sc2IrPt", "space_group": "P4/mmm", "property": "surface energy and work function", "of": {"face": "(0 0 1)", "terminations": ["Sc, with Ir at 1.66 Å beneath it as cut", "Pt, with Sc at 1.71 Å beneath it as cut"]}, "method": {"name": "r²SCAN on a slab", "program": "dft", "known_error": "In our r²SCAN tests, work functions were 0.2 eV too low on average and up to 0.7 (37 faces of 16 crystals), and five elements' mean surface energies within 21% of measurement; compounds' are untested."}, "notes": ["The surface stress is rough: in our test on one face of a metal, it went from 0.8 to 1.9 N/m with the mesh and the thickness.", "The cut breaks 39.3 Sc–Pt (2.83 Å) and 9.8 Sc–Sc (3.43 Å) bonds per nm², for the two new faces together.", "The slab's two sides differ, so its energy and stress are their means, and any pair of numbers is in the order of the terminations.", "The slab is bare and stoichiometric. A learned potential (PET-OMat) chose its cut and starting positions, from which r²SCAN relaxed it, with its middle held. A reconstruction may have been missed, and no other thickness was tried.", "The values leave out spin–orbit coupling."], "caution": "The crystal's structure or ground state is in some doubt; see the notes after the results.", "values": {"mean_surface_energy_J_per_m2": 2.09, "work_function_eV": [3.81, 4.95], "mean_tensile_surface_stress_averaged_over_directions_N_per_m": 1.3, "outer_atoms_move_out_from_slab_middle_A": [{"Sc": -0.07}, {"Pt": -0.18}]}, "structure": {"cell": {"a": 3.189, "c": 6.737}, "sites": [["Sc", "2g", 0, 0, 0.2456], ["Ir", "1c", 0.5, 0.5, 0], ["Pt", "1d", 0.5, 0.5, 0.5]], "relaxed_in": "r²SCAN", "starting_structure": "a calculated one from the Alexandria database", "slab": {"atoms": 8, "thickness_A": 13.5, "surface_cell": {"a": 3.19, "b": 3.19, "gamma": 90.0}}}, "ground_state": {"method": "r²SCAN", "program": "dft", "energy_above_hull_meV_per_atom": 13, "magnetic_order": "none"}, "notes_on_the_results": {"notes": ["Another cut of this face gives 1.75 J/m².", "The remaining notes are on the crystal's structure and ground state.", "Learned potentials relaxed some other structures of this formula and put them higher, and DFT didn't calculate them, so one may still be lower."]}, "run_times": {"this_property": ["The learned potential PET-OMat, first guess at the structure, which DFT may not use (4 atoms): 7 s on 4 vCPUs (Intel Xeon).", "The learned potential PET-OMat, screening and relaxations of candidate slabs, 3 runs (at most 112 atoms): from 20 s (1 face) to 1.8 min (14 faces) on 16 vCPUs (AMD EPYC), summing to 2.5 min.", "r²SCAN relaxation in a fixed cell, 5 runs (cell with vacuum): from 12 s (16 atoms, 64 k-points, 6 steps) to 96 s (28 atoms, 48 k-points, 6 steps) on 16 vCPUs, summing to 3.6 min.", "r²SCAN relaxation in a fixed cell (8 atoms, 144 k-points, cell with vacuum, 4 steps): 26 s on 4 vCPUs (Intel Xeon).", "r²SCAN single point, 6 runs: from 8 s (8 atoms, 1,701 k-points) to 1.9 min (40 atoms, 81 k-points, cell with vacuum) on 16 vCPUs, summing to 5.4 min.", "r²SCAN single point, 6 runs: from 12 s (8 atoms, 1,440 k-points) to 41 s (16 atoms, 144 k-points, cell with vacuum) on 4 vCPUs, summing to 2.3 min.", "Together these used 3.3 vCPU-hours.", "These runs were for 6 cuts of its faces together."]}}